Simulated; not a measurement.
{"formula": "CuF", "space_group": "I4_1/amd", "property": "electric field gradients and quadrupole couplings", "method": {"name": "r²SCAN", "program": "dft", "known_error": "In our tests on 74 crystals, 83 quadrupole couplings of various elements lay typically 10% from the measured ones, and within 25% four times in five, though small ones can be far off."}, "notes": ["The gradients are for atoms at rest. Vzz is the tensor's principal value of largest size. A coupling is the size of eQVzz/h, for the isotope's tabulated quadrupole moment Q (Stone, IAEA, INDC(NDS)-0833, 2021).", "The remaining notes are on the crystal's structure and ground state.", "r²SCAN puts Cu's and Ag's filled d levels too high, so such a compound's gap is typically 1 to 2 eV too narrow, and can close."], "caution": "Some of these results are doubtful; see the notes after them.", "structure": {"origin_choice": 2, "cell": {"a": 5.41, "c": 7.54}, "sites": [["Cu", "8c", 0, 0, 0], ["F", "8e", 0, 0.25, 0.1669]], "relaxed_in": "r²SCAN", "starting_structure": "a calculated one from the Open Quantum Materials Database"}, "values": {"sites": {"Cu": {"Vzz_1e21_V_per_m2": -3.64, "asymmetry": 0.96, "Vzz_axis": "towards a neighbouring F", "isotope": "63Cu", "quadrupole_coupling_size_MHz": 19.4, "highest_NQR_line_MHz": 11.1}, "F": {"Vzz_1e21_V_per_m2": -10.3, "asymmetry": 0.2}}}, "ground_state": {"method": "r²SCAN", "program": "dft", "energy_above_hull_meV_per_atom": 244, "magnetic_order": "none"}, "notes_on_the_results": {"notes": ["By Löwdin's projections, Cu's d orbitals hold 9.67 electrons, and dxy + dx²−y² − (dxz + dyz)/2 − dz² is +0.28, with z along the axis of Vzz. These counts move charge from anions to cations, so they compare only between sites with like neighbours, and to about 0.03 electron. A positive imbalance makes Vzz more positive, but uneven p orbitals, which aren't counted, often outweigh it.", "Where the asymmetry is near 1, Vzz's sign and axis say little."]}, "run_times": {"this_property": ["r²SCAN single point with electric field gradients (8 atoms, 7×7×7 k-mesh): 9 s on 4 vCPUs (Intel Xeon).", "r²SCAN single point (8 atoms, 7×7×7 k-mesh): 12 s on 4 vCPUs (Intel Xeon).", "Together these used 84 vCPU-seconds."]}}